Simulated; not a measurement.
{"material": "amorphous SiO₂/largely crystalline HfO₂ with an oxide layer of 50% Ba and 50% Ga", "family": "dipole layers between amorphous silica and largely crystalline hafnia", "design": {"dopant": "Ga", "codopant": "Ba", "share": 50}, "added_cations_1e14_per_cm2": {"Ba": 3.63, "Ga": 3.63}, "method": "Learned potentials made this structure. NEP89 quenched the two films, and PET-MAD relaxed them, and then, with every mass set to 25 u, melted the middle of the stack at 5000 K, held it at 3200 K for 4.5 ps, cooled it to 1400 K in 9 ps and then to 100 K, and relaxed it. r²SCAN at 500 eV (PAW, Γ point, dipole correction) then relaxed it for up to 12 steps, towards 0.12 eV/Å. Atoms tagged 0 stayed where the potentials put them, and those tagged 2 moved as one body. The undoped stacks' and crystalline oxides' values were calculated beforehand in the DFT code, with the same PAW files. A threshold shift is the vacuum step of a blank, which is the same stack with a layer of HfO₂, less this stack's.", "check_against_measurements": "This method missed its check: for six elements, differences between mean shifts were 0.32 V off, where 0.25 was allowed and predicting no change gives 0.44. That supports a large change's direction, and not its size. The other quantities are unchecked. No measured shift was compared for Ba. No measured shift was compared for Ga.", "limits": "There is no silicon channel, gate metal or fixed charge, and the layer was put at the interface by hand. The potentials have no explicit long-range electrostatics. PET-MAD's energies favour large dipoles more than r²SCAN's do, so it probably exaggerates differences between layers. The slab's free faces can set its gap. The melt's height is fixed by an assumed volume for each oxide, which the added thickness mostly repeats.", "note": "This is one small glass. Its step scatters from glass to glass by 0.6 to 1.2 V, depending on the layer, so only the mean of many is a prediction. A state's shares are as the DFT code divides it among the atoms, and another division would give other shares.", "zero_of_the_shifts": "The blank only adds HfO₂ to HfO₂, which should shift nothing, yet its vacuum step lies 0.26 ± 0.05 V from that of the stack with no layer, for an unknown cause. So the zero of these shifts is unsure by about that much, and those from the blank were mostly more negative than the measured ones.", "threshold_shift_of_all_cells_V": {"mean": -0.695, "standard_error": 0.082, "cells": 128, "mean_from_the_stack_with_no_layer": -0.43}, "r2SCAN": {"vacuum_step_hafnia_less_silica_eV": -1.67, "slab_gap_eV": 4.0, "highest_filled_state_shares": {"O": 0.95, "Si": 0.0, "Hf": 0.04, "Ba": 0.01, "Ga": 0.0}, "lowest_empty_state_shares": {"O": 0.41, "Si": 0.0, "Hf": 0.57, "Ba": 0.0, "Ga": 0.03}, "threshold_shift_V": 0.654, "largest_force_left_eV_per_angstrom": 0.071, "dopants": {"Ba": {"effective_coordination_number": 5.68, "oxygen_bond_angstrom": 2.752, "share_of_its_oxygens_on_Si": 0.53, "share_of_its_oxygens_on_Hf": 0.58}, "Ga": {"effective_coordination_number": 4.12, "oxygen_bond_angstrom": 1.862, "share_of_its_oxygens_on_Si": 0.44, "share_of_its_oxygens_on_Hf": 0.56}}, "Si_O_Si_bridges": 41, "oxygens_on_one_Si": 14, "O_O_bonds": 0}, "structure_from_the_learned_potentials": {"cell_angstrom": [10.5, 10.5, 29.0], "elements": "O Si O O O Si Si Si Si O O Si O O O O Si O O O O O O Si O Si O O O O O Si O O O O Si O O Si O O Si O Si Si O O O Si Si Si Si O Si Si O Si O O O Si Si O O O O O O O O O O Hf O O O Hf Hf Hf O O O Hf O O O O Hf Hf Hf Hf O Hf Hf O O O O O Hf Hf O O O Hf Hf Hf O O O O O O O Hf O O O O O O O Hf O O Hf Hf Hf O O Hf O O O O Hf O O O O O O Hf O O O O Ba O O Ga O Ba O O O Ba Ga Ga Ga Ba", "tags": "100111011111110000011000110101110111101010111000010100011101000001110001222211122121211111112122112221212221222211121112211212122111221122112212111111111111111111", "positions_angstrom": [[8.81, 6.873, 12.999], [4.524, 10.298, 5.848], [1.972, 4.996, 6.394], [3.69, 0.098, 10.013], [4.755, 3.943, 10.676], [5.733, 2.67, 17.253], [3.104, 3.962, 6.964], [0.941, 9.038, 11.614], [5.244, 7.469, 10.549], [10.205, 9.962, 11.863], [6.575, 7.191, 11.461], [1.929, 8.128, 15.193], [5.61, 2.117, 15.741], [7.515, 2.647, 10.054], [4.598, 0.019, 7.486], [3.506, 0.895, 5.185], [0.924, 6.164, 6.859], [7.426, 4.479, 6.241], [9.435, 8.549, 8.558], [2.301, 9.653, 12.226], [6.142, 0.62, 10.756], [1.912, 10.171, 6.79], [0.801, 6.593, 8.428], [9.848, 1.529, 6.192], [0.831, 7.623, 12.425], [7.406, 6.057, 12.287], [3.828, 8.836, 5.624], [8.14, 1.339, 12.269], [4.62, 3.964, 6.297], [6.869, 3.903, 17.339], [4.934, 6.264, 9.56], [0.015, 7.638, 9.357], [3.237, 8.404, 8.143], [3.91, 4.052, 13.297], [6.777, 5.438, 13.602], [3.207, 8.053, 14.112], [4.654, 0.497, 11.301], [7.57, 10.186, 7.441], [6.755, 1.639, 18.096], [2.565, 8.672, 6.668], [9.83, 6.753, 10.551], [9.697, 3.078, 6.599], [10.228, 6.495, 12.114], [4.018, 7.59, 11.646], [3.567, 8.747, 12.673], [2.15, 1.126, 6.068], [9.974, 0.565, 7.506], [9.91, 5.659, 6.475], [6.497, 2.114, 6.828], [4.74, 4.704, 9.263], [7.138, 0.727, 6.258], [7.652, 1.193, 10.724], [8.919, 4.444, 6.947], [8.658, 4.427, 8.566], [4.135, 9.626, 8.771], [8.554, 3.886, 10.086], [5.316, 8.769, 9.584], [3.731, 3.447, 11.834], [6.092, 4.233, 8.443], [4.728, 9.904, 12.591], [2.488, 2.455, 6.964], [8.942, 10.105, 8.324], [6.124, 3.7, 6.9], [1.508, 7.546, 6.185], [8.492, 1.073, 5.413], [7.962, 4.952, 11.227], [8.571, 0.234, 9.777], [1.074, 8.664, 10.043], [3.309, 4.565, 8.43], [6.03, 0.002, 5.312], [0.724, 1.404, 5.335], [4.083, 1.815, 12.022], [3.618, 2.68, 21.997], [5.368, 3.797, 22.278], [0.121, 5.207, 21.796], [5.361, 5.168, 23.747], [2.454, 7.328, 16.527], [6.911, 0.303, 19.702], [8.792, 7.996, 18.424], [7.121, 1.214, 23.388], [7.119, 10.457, 21.806], [8.915, 1.352, 19.536], [1.867, 10.418, 23.76], [8.534, 2.915, 18.215], [7.116, 7.931, 21.989], [1.454, 9.636, 15.336], [1.778, 9.292, 20.095], [1.5, 1.545, 16.677], [2.226, 7.831, 18.614], [3.566, 0.219, 19.736], [0.236, 5.418, 19.656], [2.049, 3.028, 17.916], [3.606, 5.208, 21.797], [0.93, 5.528, 16.473], [8.872, 3.796, 22.281], [8.865, 5.17, 23.748], [1.835, 1.313, 19.308], [5.465, 4.554, 20.074], [8.874, 10.418, 23.758], [5.369, 10.418, 23.761], [5.366, 9.048, 22.288], [3.566, 5.181, 19.731], [3.615, 10.456, 21.804], [8.659, 8.051, 16.282], [0.121, 2.681, 21.999], [3.612, 6.459, 23.382], [1.869, 3.798, 22.285], [0.069, 0.164, 19.718], [0.12, 10.458, 21.8], [0.114, 7.932, 21.992], [5.372, 2.361, 23.808], [1.861, 7.611, 23.812], [6.942, 6.847, 18.67], [1.88, 6.564, 20.156], [5.437, 9.274, 20.15], [3.62, 1.211, 23.388], [4.063, 6.932, 18.888], [9.052, 6.522, 19.832], [9.236, 1.88, 16.696], [1.871, 2.36, 23.815], [5.366, 7.608, 23.81], [0.686, 7.059, 14.934], [10.347, 9.706, 17.943], [7.113, 6.461, 23.377], [1.976, 3.99, 15.912], [7.111, 5.207, 21.792], [5.483, 8.208, 18.185], [8.866, 9.049, 22.284], [0.12, 1.21, 23.388], [9.535, 5.253, 15.722], [8.633, 4.053, 19.999], [0.01, 0.332, 16.249], [7.122, 2.682, 21.994], [8.862, 7.611, 23.809], [5.173, 1.285, 19.966], [1.933, 3.89, 20.138], [1.864, 9.049, 22.285], [3.614, 7.932, 21.998], [4.17, 2.945, 17.815], [0.036, 4.012, 18.065], [1.865, 5.169, 23.759], [8.87, 2.361, 23.815], [8.974, 9.266, 20.126], [0.114, 6.463, 23.382], [0.298, 6.929, 18.083], [2.354, 5.137, 18.048], [7.189, 9.462, 18.164], [9.967, 3.307, 10.528], [8.336, 3.359, 14.444], [9.318, 0.165, 14.642], [0.107, 5.066, 12.668], [0.607, 3.459, 11.907], [2.256, 3.522, 11.236], [6.863, 10.069, 15.49], [0.325, 2.232, 13.266], [5.5, 8.069, 16.278], [3.625, 9.417, 18.207], [4.706, 5.721, 15.118], [9.753, 0.776, 12.97], [7.248, 5.448, 19.894], [9.262, 6.923, 15.022], [3.023, 1.934, 14.573]]}, "structure_after_r2SCAN": {"cell_angstrom": [10.5, 10.5, 29.0], "elements": "O Si O O O Si Si Si Si O O Si O O O O Si O O O O O O Si O Si O O O O O Si O O O O Si O O Si O O Si O Si Si O O O Si Si Si Si O Si Si O Si O O O Si Si O O O O O O O O O O Hf O O O Hf Hf Hf O O O Hf O O O O Hf Hf Hf Hf O Hf Hf O O O O O Hf Hf O O O Hf Hf Hf O O O O O O O Hf O O O O O O O Hf O O Hf Hf Hf O O Hf O O O O Hf O O O O O O Hf O O O O Ba O O Ga O Ba O O O Ba Ga Ga Ga Ba", "tags": "100111011111110000011000110101110111101010111000010100011101000001110001222211122121211111112122112221212221222211121112211212122111221122112212111111111111111111", "positions_angstrom": [[8.796, 6.874, 12.89], [4.524, 10.298, 5.848], [1.972, 4.996, 6.394], [3.668, 0.083, 10.006], [4.732, 4.001, 10.675], [5.636, 2.612, 17.006], [3.104, 3.962, 6.964], [0.94, 9.102, 11.525], [5.255, 7.489, 10.466], [10.217, 10.05, 11.707], [6.578, 7.238, 11.391], [1.806, 8.083, 14.994], [5.531, 1.904, 15.556], [7.466, 2.65, 10.026], [4.598, 0.019, 7.486], [3.506, 0.895, 5.185], [0.924, 6.164, 6.859], [7.426, 4.479, 6.241], [9.435, 8.549, 8.558], [2.304, 9.7, 12.146], [6.127, 0.572, 10.687], [1.912, 10.171, 6.79], [0.801, 6.593, 8.428], [9.848, 1.529, 6.192], [0.805, 7.704, 12.356], [7.382, 6.09, 12.22], [3.828, 8.836, 5.624], [8.057, 1.335, 12.232], [4.62, 3.964, 6.297], [6.77, 3.848, 16.943], [4.959, 6.284, 9.482], [0.024, 7.65, 9.334], [3.237, 8.404, 8.143], [3.922, 4.018, 13.284], [6.736, 5.549, 13.561], [3.116, 7.989, 13.959], [4.656, 0.483, 11.268], [7.57, 10.186, 7.441], [6.659, 1.694, 17.953], [2.565, 8.672, 6.668], [9.823, 6.766, 10.506], [9.697, 3.078, 6.599], [10.246, 6.527, 12.056], [3.993, 7.617, 11.517], [3.536, 8.738, 12.575], [2.15, 1.126, 6.068], [9.974, 0.565, 7.506], [9.91, 5.659, 6.475], [6.497, 2.114, 6.828], [4.741, 4.721, 9.245], [7.138, 0.727, 6.258], [7.614, 1.19, 10.675], [8.919, 4.444, 6.947], [8.658, 4.427, 8.566], [4.135, 9.626, 8.771], [8.524, 3.875, 10.075], [5.354, 8.792, 9.521], [3.735, 3.434, 11.818], [6.092, 4.233, 8.443], [4.723, 9.88, 12.56], [2.488, 2.455, 6.964], [8.942, 10.105, 8.324], [6.124, 3.7, 6.9], [1.508, 7.546, 6.185], [8.492, 1.073, 5.413], [7.914, 4.948, 11.196], [8.566, 0.251, 9.759], [1.106, 8.674, 9.976], [3.309, 4.565, 8.43], [6.03, 0.002, 5.312], [0.724, 1.404, 5.335], [4.159, 1.819, 11.987], [3.511, 2.628, 21.742], [5.261, 3.744, 22.023], [0.014, 5.154, 21.541], [5.254, 5.115, 23.492], [2.342, 7.268, 16.312], [6.81, 0.269, 19.455], [8.681, 7.957, 18.191], [7.014, 1.161, 23.132], [7.012, 10.404, 21.551], [8.839, 1.324, 19.266], [1.76, 10.365, 23.504], [8.438, 2.892, 17.958], [7.008, 7.878, 21.734], [1.375, 9.604, 15.139], [1.672, 9.238, 19.853], [1.382, 1.498, 16.494], [2.117, 7.775, 18.377], [3.446, 0.159, 19.487], [0.144, 5.384, 19.41], [1.931, 2.996, 17.692], [3.499, 5.155, 21.541], [0.807, 5.468, 16.241], [8.765, 3.743, 22.026], [8.758, 5.118, 23.493], [1.718, 1.268, 19.091], [5.377, 4.521, 19.81], [8.766, 10.365, 23.503], [5.262, 10.366, 23.506], [5.259, 8.996, 22.033], [3.47, 5.147, 19.48], [3.508, 10.404, 21.549], [8.499, 7.968, 16.103], [0.014, 2.628, 21.744], [3.505, 6.406, 23.127], [1.762, 3.745, 22.03], [-0.035, 0.132, 19.479], [0.013, 10.406, 21.545], [0.007, 7.88, 21.736], [5.265, 2.308, 23.552], [1.754, 7.558, 23.556], [6.824, 6.824, 18.436], [1.782, 6.524, 19.933], [5.322, 9.23, 19.904], [3.513, 1.159, 23.132], [3.968, 6.877, 18.62], [8.932, 6.472, 19.592], [9.127, 1.843, 16.45], [1.764, 2.308, 23.56], [5.259, 7.556, 23.554], [0.533, 7.043, 14.771], [10.234, 9.654, 17.714], [7.006, 6.408, 23.122], [1.874, 3.941, 15.713], [7.004, 5.154, 21.537], [5.372, 8.196, 17.946], [8.759, 8.996, 22.029], [0.013, 1.157, 23.133], [9.406, 5.162, 15.524], [8.515, 4.012, 19.741], [-0.101, 0.281, 16.044], [7.015, 2.629, 21.739], [8.755, 7.558, 23.553], [5.041, 1.222, 19.704], [1.833, 3.845, 19.891], [1.757, 8.996, 22.03], [3.507, 7.879, 21.742], [4.08, 2.965, 17.528], [-0.062, 3.954, 17.841], [1.758, 5.116, 23.503], [8.763, 2.309, 23.559], [8.847, 9.237, 19.884], [0.007, 6.41, 23.126], [0.181, 6.888, 17.86], [2.206, 5.128, 17.833], [7.062, 9.461, 17.906], [9.912, 3.28, 10.562], [8.01, 3.288, 14.322], [9.222, -0.0, 14.463], [0.189, 5.118, 12.592], [0.583, 3.452, 11.915], [2.244, 3.421, 11.261], [6.731, 9.932, 15.104], [0.257, 2.212, 13.254], [5.367, 8.026, 16.043], [3.508, 9.363, 17.955], [4.605, 5.671, 15.122], [9.694, 0.777, 12.878], [7.145, 5.421, 19.649], [9.106, 6.834, 14.864], [2.938, 1.824, 14.449]]}, "run_times": ["melt and quench of 2 cells with the learned potential PET-MAD, 64 runs (162 atoms): 2,363 to 5,085 s each on 4 vCPUs (AMD EPYC, Intel Xeon).", "r²SCAN relaxation, 128 runs (162 atoms): 105 to 721 s each on 16 vCPUs (AMD EPYC, Intel Xeon).", "HSE06 single point, 4 runs (162 atoms): 420 to 1,134 s each on 16 vCPUs (AMD EPYC, Intel Xeon)."]}